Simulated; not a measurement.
{"formula": "NiMn2O8", "space_group": "P-3", "property": "magnetic ground state among collinear orders", "method": {"name": "r²SCAN+U+rVV10 (U = 2.4 eV on Ni and 1.7 eV on Mn)", "program": "dft", "known_error": "On oxides and halides with a U in our tests, it told rightly whether a magnet has a net moment or is an antiferromagnet in 158 of 184, missed measured ordered moments by 0.3 μB on average, and gave an order to 10 of 11 that really have none. Its competing phases and elements may have used one too. Put on one zero, their energies agreed within 0.13 meV per atom in nine of ten, but about one magnetic run in fifty ended in another state."}, "notes": ["The moments are spins alone, and a site's is that within a sphere whose radius is about 0.4 of its atom's shortest bond.", "A label such as O1 counts that element's sites, in the structure's order.", "In our tests on oxides of divalent Mn or Ni, the gap in r²SCAN with a U was mostly too narrow, by up to 1.8 eV."], "caution": "Some of these results are doubtful; see the notes after them.", "values": {"magnetic_order": "ferromagnetic", "kind_of_order_is_decided_in_this_method": false, "net_moment_μB_per_formula_unit": 2.0, "magnetisation_T": 0.16, "site_moments_μB": {"Ni": 1.61, "Mn": 0.11, "O1": -0.03}, "list_of_orders": [{"order": "parallel spins", "energy_meV_per_magnetic_atom": 0}, {"order": "spins opposed in none of the Ni–Ni pairs at 4.93 Å and all at 6.79 Å", "energy_meV_per_magnetic_atom": 0.2}, {"order": "spins opposed in 2/3 of the Ni–Ni pairs at 4.93 Å and all at 6.79 Å", "energy_meV_per_magnetic_atom": 0.5}, {"order": "spins opposed in 2/3 of the Ni–Ni pairs at 4.93 Å and none at 6.79 Å", "energy_meV_per_magnetic_atom": 0.6}]}, "structure": {"cell": {"a": 4.933, "c": 6.793}, "sites": [["Ni", "1a", 0, 0, 0], ["Mn", "2d", "1/3", "2/3", 0.2518], ["O", "2d", "1/3", "2/3", 0.482], ["O", "6g", 0.0417, 0.3446, 0.1724]], "relaxed_in": "r²SCAN+U+rVV10 (U = 2.4 eV on Ni and 1.7 eV on Mn)", "starting_structure": "a guess, made by putting other elements into another crystal's structure, and relaxing or resizing it with learned potentials"}, "ground_state": {"method": "r²SCAN+U+rVV10", "program": "dft", "energy_above_hull_meV_per_atom": 381}, "notes_on_the_results": {"notes": ["By their coarse meshes of k-points, the list's energies can be several meV off.", "The lowest orders that were compared lie within 1 meV per magnetic atom of each other, so in this method the crystal would order only below about 10 K, if at all, unless other pairs of spins couple more strongly.", "The magnetic order is undecided, since the lowest states are too close to rank with confidence. One of them has opposed spins and no net moment, and the values are for another.", "This is the lowest state found from five collinear starts. The list's distances and energies, per Ni, are from rougher runs with fewer k-points, on the structure relaxed from parallel spins. With the full k-points, and relaxed only where that promised a gain, the best other state lies 0.2 meV per Ni higher. The gap depends on the order: in r²SCAN+U+rVV10 and on the same k-points, another state, with opposed spins and no net moment, has a gap that is 0.10 eV wider. The list leaves out the state without moments, which lies at +1674."]}}